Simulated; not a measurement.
{"formula": "Sm(OH)2Br", "space_group": "P2_1/m", "property": "relaxed structure and formation energy", "method": {"name": "r²SCAN+rVV10", "program": "our DFT code", "known_error": "On layered crystals in our tests, it missed measured formation enthalpies by 0.08 eV per atom and volumes by 1.9% on average. Its competing phases and elements may have used any of our builds. Put on one zero, their energies agreed within 0.13 meV per atom in nine of ten, but about one magnetic run in fifty ended in another state."}, "notes": ["A learned potential took the relaxation's first steps, and DFT finished it. No distortion of lower symmetry was looked for, except any that an order of spins or orbitals brings, so the crystal may be unstable against one.", "The hull is built from a list of measured and predicted phases of these elements, in the same method. Most of those were relaxed by a learned potential and then loosely by DFT, which in a few left the potential's cell as it was.", "The formation energy leaves out zero-point energy, which matters with so much hydrogen.", "A label such as O1 counts that element's sites, in the structure's order.", "Sm is calculated as trivalent, with its 4f electrons held in the core, so their moment and levels are left out. Its PAW file is pslibrary's, regenerated with an added f projector that was set by agreement with VASP.", "Holding 4f in the core leaves false steps in formation energy from one lanthanide to the next. In our tests against measurement, and relative to La₂O₃, the sesquioxides in plain r²SCAN are bound too weakly by 0.4 eV for each Pr, 0.25 for Nd and 0.1 for Sm, and too strongly by up to 0.1 for Tb to Er and 0.2 for Tm. Gd's and Lu's, with 4f in the valence, are 0.15 and 0.2 too weak on that scale. The steps are smaller in alloys. The energy above the hull mostly cancels these steps. A frozen 4f shell overstates the lanthanides' contraction. In our r²SCAN tests against measured cells, insulators' volumes were typically 2% too large with Pr or Nd and 1 to 2% too small with Dy to Tm, against 0.5% too large with Y, La or Lu. Sm's empty 4f level may really lie below the conduction band, and narrow the gap.", "The gap in r²SCAN+rVV10 is usually too narrow, unless a real 4f level lies inside it."], "caution": "Some of these results are doubtful; see the notes after them.", "values": {"formation_energy_eV_per_atom": -2.229, "energy_above_hull_meV_per_atom": 0, "band_gap_eV": 4.61, "gap_is_direct": true, "least_direct_gap_eV": 4.61, "density_g_per_cm3": 5.7, "volume_Å3_per_atom": 12.83, "magnetic_order_without_4f_moments": "none", "dimensions_of_bonding": 3, "is_polar": false, "nearest_neighbours_Å": {"O–H": 0.97, "Sm–O": 2.38, "H–Br": 2.59}, "neighbours": {"Sm": "6 O at 2.38 to 2.47 Å and 3 Br (2 at 3.09 and 1 at 3.31 Å)", "O1": "1 H at 0.97 Å and 3 Sm (1 at 2.38 and 2 at 2.47 Å)", "O2": "1 H at 0.97 Å and 3 Sm (1 at 2.42 and 2 at 2.43 Å)", "H1": "1 O at 0.97 Å, facing 2 Br at 2.59 Å (O–H···Br 125°)", "H2": "1 O at 0.97 Å, facing 1 Br at 2.80 Å (O–H···Br 170°)", "Br": "2 H at 2.59 Å (bonded to other atoms) and 3 Sm (2 at 3.09 and 1 at 3.31 Å)"}, "shortest_distances_of_other_pairs_Å": {"Sm–Sm": 3.84}, "lowest_mixture_of_other_formulas": [{"formula": "SmOBr", "space_group": "P4/nmm", "share_of_atoms": 0.417, "formation_energy_eV_per_atom": -3.251, "structure_is_from": "the Materials Project"}, {"formula": "(H3O)Br·3H2O", "space_group": "P2_1", "share_of_atoms": 0.389, "formation_energy_eV_per_atom": -0.999, "structure_is_from": "the Materials Project"}, {"formula": "Sm(OH)3", "space_group": "P6_3/m", "share_of_atoms": 0.194, "formation_energy_eV_per_atom": -2.14, "structure_is_from": "the Materials Project"}], "energy_above_that_mixture_meV_per_atom": -70}, "structure": {"cell": {"a": 6.172, "b": 3.843, "c": 6.998, "beta": 111.97}, "sites": [["Sm", "2e", 0.1942, 0.25, 0.3767], ["O", "2e", 0.0684, 0.25, 0.6587], ["O", "2e", 0.6031, 0.25, 0.4237], ["H", "2e", 0.1908, 0.25, 0.7945], ["H", "2e", 0.6145, 0.25, 0.2895], ["Br", "2e", 0.7328, 0.25, 0.9401]], "relaxed_in": "r²SCAN+rVV10", "before_relaxation": {"source": "a calculated one, made by putting other elements into a structure from the Materials Project or the Crystallography Open Database and relaxing it with the learned potential PET-OMat", "space_group": "P2_1/m", "cell": {"a": 6.443, "b": 3.799, "c": 6.961, "beta": 106.11}, "sites": [["Sm", "2e", 0.2148, 0.25, 0.3901], ["O", "2e", 0.041, 0.25, 0.653], ["O", "2e", 0.6035, 0.25, 0.4135], ["H", "2e", 0.1326, 0.25, 0.7915], ["H", "2e", 0.6214, 0.25, 0.278], ["Br", "2e", 0.7337, 0.25, 0.9443]]}}, "notes_on_the_results": {"notes": ["Through its 6 O and 3 Br, Sm shares faces with 2 Sm, and edges with 6 Sm.", "The crystal's strongest bonds, judged by their lengths, formed layers before its relaxation, and now form a three-dimensional network. A bond that joins them, Sm–Br, has shortened from 3.73 to 3.31 Å.", "The formation energy is relative to rhombohedral Sm, O₂ molecules, H₂ molecules and solid Br₂.", "Another structure of this formula, one built by analogy with a form of SmO₂H₂Cl, in space group Pnma, lies 4 meV per atom above the crystal, which counts as a tie, and has nearly the same volume.", "No moments survive from a start with parallel spins.", "The band gap is direct, at Γ."]}, "run_times": {"relaxation_and_ground_state": ["Our DFT code, r²SCAN+rVV10 single point (12 atoms, 54 k-points, spin-polarised): 3 s on one H100 GPU.", "Our DFT code, r²SCAN+rVV10 single point (12 atoms, 240 k-points): 9 s on 4 vCPUs (Intel Xeon 6975P-C).", "Our DFT code, r²SCAN+rVV10 relaxation (12 atoms, 54 k-points, 10 steps): 13 s on 16 vCPUs (Intel Xeon).", "Our DFT code, r²SCAN+rVV10 relaxation (12 atoms, 60 k-points, 2 steps): 5 s on 4 vCPUs (AMD EPYC 9R45).", "Our DFT code, r²SCAN+rVV10 single point with band energies, 2 runs (12 atoms, 60 k-points): 6 s (bands at 11 k-points) and 13 s (bands at 135 k-points) on 4 vCPUs (Intel Xeon 6975P-C).", "Together these used 5.7 vCPU-minutes and 3 s of an H100."]}}